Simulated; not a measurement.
{"formula": "Ag5AuF6", "space_group": "C2/m", "property": "Bader charges", "method": {"name": "r²SCAN, with Bader's analysis of the density", "program": "our DFT code", "known_error": "In our tests on over 100 crystals, our DFT code's and VASP's mean charges of an element differed by 0.01 e in the median, and by about 0.3 e at most, in perchlorates, where our DFT code's match a calculation with all the electrons."}, "notes": ["Sites are numbered by element in the order of the structure's list, and are given only where an element's atoms differ by 0.05 e or more.", "A Bader charge is not an oxidation state: in a salt it's usually smaller, and in an alloy it also counts how the atoms share the space.", "Our own script averages the atoms' charges, and gives any maximum of the density on a bond between two like atoms of a non-metal or metalloid to those atoms.", "The values leave out spin–orbit coupling.", "The remaining notes are on the crystal's structure and ground state.", "r²SCAN puts Cu's and Ag's filled d levels too high, so such a compound's gap is typically 1 to 2 eV too narrow, and can close."], "values": {"mean_charges_e": {"Ag": 0.73, "Au": 0.6, "F": -0.71}, "charges_of_unlike_sites_e": {"Ag1": 0.79, "Ag2": 0.71, "Ag3": 0.73, "F1": -0.66, "F2": -0.73}, "mean_basin_volumes_Å3": {"Ag": 17.5, "Au": 20.1, "F": 11.9}}, "structure": {"cell": {"a": 6.181, "b": 10.077, "c": 5.788, "beta": 95.71}, "sites": [["Ag", "2a", 0, 0, 0], ["Ag", "4g", 0, 0.3627, 0], ["Ag", "4h", 0, 0.2139, 0.5], ["Au", "2d", 0, 0.5, 0.5], ["F", "4i", 0.2139, 0, 0.6352], ["F", "8j", 0.1969, 0.1761, 0.194]], "relaxed_in": "r²SCAN", "starting_structure": "a calculated one from the Alexandria database"}, "ground_state": {"method": "r²SCAN", "program": "our DFT code", "energy_above_hull_meV_per_atom": 44, "magnetic_order": "none"}, "run_times": {"this_property": ["Our DFT code, r²SCAN single point with Bader charges (12 atoms, 240 k-points): 25 s on 4 vCPUs (AMD EPYC)."]}}